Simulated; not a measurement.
{"formula": "Sr(NH2)2", "space_group": "I4_1/amd", "property": "spin–orbit splittings at the band edges", "method": {"name": "r²SCAN with spin–orbit coupling", "program": "dft", "known_error": "In our tests on 11 semiconductors with no atom heavier than tellurium, r²SCAN's split-off energies were typically 5% under the measured ones (in Carrier and Wei, arXiv:cond-mat/0403409), while its gaps are usually too narrow, and its spin splittings have had only one test against measurement (Sakano et al., arXiv:1205.3005)."}, "notes": ["The bands, and so the gap, were made self-consistent with spin–orbit coupling, with no atom moved.", "The crystal has an inversion, which with time reversal keeps every level twofold, so no band's spins are split.", "Coordinates of k are in the reciprocal axes of the conventional cell.", "The remaining notes are on the crystal's structure and ground state.", "The gap in r²SCAN is typically 20 to 30% too narrow, by our tests."], "values": {"r²SCAN_gap_without_the_coupling_eV": 2.79, "r²SCAN_gap_with_the_coupling_eV": 2.79, "valence_top_at": "zone-boundary point k = (0, 0, 1)", "conduction_bottom_at": "Γ", "valence_spin_splitting_meV": 0, "valence_spin_splitting_coefficient_α_eV_Å": 0, "conduction_spin_splitting_meV": 0, "conduction_spin_splitting_coefficient_α_eV_Å": 0}, "structure": {"origin_choice": 2, "cell": {"a": 5.454, "c": 11.074}, "sites": [["Sr", "4a", 0, 0.75, 0.125], ["N", "8e", 0, 0.25, 0.1113], ["H", "16h", 0, 0.1028, 0.5815]], "relaxed_in": "r²SCAN", "starting_structure": "a measured one, of the deuterated compound, from the Crystallography Open Database"}, "ground_state": {"method": "r²SCAN", "program": "dft", "energy_above_hull_meV_per_atom": 0, "magnetic_order": "none"}, "notes_on_the_results": {"notes": ["Without the coupling, neither edge is a threefold level that lies clear of the other bands, so no split-off energy is given."]}, "run_times": {"this_property": ["r²SCAN+SOC single point with band energies (14 atoms, 75 k-points, with a search for the band edges over many further k-points): 8 s on 16 vCPUs (AMD EPYC)."]}}